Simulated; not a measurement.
{"formula": "Ca3AgAu6Ge4", "space_group": "Imm2", "property": "Mössbauer parameters", "of": {"nucleus": "197Au"}, "method": {"name": "r²SCAN", "program": "dft", "known_error": "Those of linear gold(I) were 11 to 38% too small, and those of square-planar gold(III) up to 1.9 mm/s off, most of all where the measured one is near zero."}, "notes": ["Spin–orbit coupling is left out, which can move the gradients at and beside Au. In our tests it moved some heavy elements' by next to nothing, and Bi's in Bi₂Se₃ by over half.", "The line was fitted to shifts from −1.47 to +2.45 mm/s, so one outside that range may be further off."], "caution": "Some of these results are doubtful; see the notes after them.", "structure": {"cell": {"a": 4.426, "b": 13.209, "c": 9.588}, "sites": [["Ca", "2a", 0, 0, 0], ["Ca", "4d", 0, 0.3074, 0.0024], ["Ag", "2b", 0, 0.5, 0.1961], ["Au", "2a", 0, 0, 0.5017], ["Au", "2b", 0, 0.5, 0.8125], ["Au", "4d", 0, 0.1341, 0.7388], ["Au", "4d", 0, 0.3423, 0.6178], ["Ge", "4d", 0, 0.1324, 0.2756], ["Ge", "4d", 0, 0.3203, 0.3551]], "relaxed_in": "r²SCAN", "starting_structure": "a calculated one, made by putting other elements into a structure from the Materials Project or the Crystallography Open Database and relaxing it with the learned potential PET-OMat"}, "values": {"sites": {"Au1": {"isomer_shift_mm_per_s": null, "quadrupole_splitting_mm_per_s": -0.98, "Vzz_1e21_V_per_m2": -8.9, "asymmetry": 0.51, "Vzz_axis": "along c"}, "Au2": {"isomer_shift_mm_per_s": null, "quadrupole_splitting_mm_per_s": 0.13, "Vzz_1e21_V_per_m2": 1.26, "asymmetry": 0.14, "Vzz_axis": "along c"}, "Au3": {"isomer_shift_mm_per_s": null, "quadrupole_splitting_mm_per_s": 3.33, "Vzz_1e21_V_per_m2": 31.0, "asymmetry": 0.31, "Vzz_axis": "at 83° to its shortest bond (to Ge)"}, "Au4": {"isomer_shift_mm_per_s": null, "quadrupole_splitting_mm_per_s": 2.8, "Vzz_1e21_V_per_m2": 25.3, "asymmetry": 0.52, "Vzz_axis": "at 75° to its shortest bond (to Ge)"}}}, "ground_state": {"method": "r²SCAN", "program": "dft", "energy_above_hull_meV_per_atom": 20, "magnetic_order": "none"}, "notes_on_the_results": {"notes": ["The parameters are for atoms at rest. Velocities are for the γ ray of 77.3 keV. The splitting has the sign of eQVzz, for the ground level's tabulated quadrupole moment Q of +547 mb (Stone, IAEA, INDC(NDS)-0833, 2021). A site's number counts its element's sites in the structure's order.", "At Au1 the isomer shift comes out as +1.60 mm/s.", "At Au1, a coarser mesh of k-points changes the quadrupole splitting by 0.07 mm/s.", "At Au2 the isomer shift comes out as +1.18 mm/s.", "At Au2, a coarser mesh of k-points changes the quadrupole splitting by 0.02 mm/s.", "At Au3 the isomer shift comes out as +3.21 mm/s.", "At Au4 the isomer shift comes out as +3.66 mm/s.", "By Löwdin's projections in the DFT code, Au1's d orbitals hold 9.68 electrons, and dxy + dx²−y² − (dxz + dyz)/2 − dz² is +0.02, with z along the axis of Vzz; Au3's d orbitals hold 9.66 electrons, and dxy + dx²−y² − (dxz + dyz)/2 − dz² is −0.05, with z along the axis of Vzz; Au4's d orbitals hold 9.64 electrons, and dxy + dx²−y² − (dxz + dyz)/2 − dz² is −0.06, with z along the axis of Vzz. These counts move charge from anions to cations, so they compare only between sites with like neighbours, and to about 0.03 electron. A positive imbalance makes Vzz more positive, but uneven p orbitals, which aren't counted, often outweigh it.", "The isomer shift is against a source in Pt, from the density at the nucleus by a straight line that is fitted to the measured shifts of 12 sites. It misses those by nearly a fifth of their range, so the shift isn't given as a value."]}, "run_times": {"this_property": ["r²SCAN single point with electric field gradients (14 atoms, 675 k-points): 7.2 min on 4 vCPUs (Intel Xeon).", "r²SCAN single point with electric field gradients on a coarser k-mesh as a check (14 atoms, 324 k-points): 3.5 min on 4 vCPUs (Intel Xeon).", "r²SCAN single point (14 atoms, 324 k-points): 29 s on 16 vCPUs (AMD EPYC).", "Together these used 51 vCPU-minutes."]}}